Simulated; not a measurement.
{"property": "migration barrier of a dopant or an impurity", "host": "In2O3", "host_structure": "bixbyite", "guest": "N", "defect": "interstitial N", "charge": 3, "unpaired_electrons": 0, "choice_of_charge": "A rough first look in r²SCAN tried the charges +3, +1, −1 and −3, and set aside −3, for which it had no lowest form that held its carriers. This one was taken as the lowest of the rest over part of the gap. It needn't be the stable one at a given Fermi level.", "definition": "The highest point of the lowest path that was found on which the guest can travel without end in at least one direction, counted from the defect's lowest form (a form is a relaxed local minimum), at a fixed charge and spin. As for diffusion in equilibrium, the path needn't pass through that form, though a guest that starts there has to get out of it first. The guest may take a host atom's site while that atom stays beside it (within 3.3 Å for the lowest form, unless the path has a lower one, and about 4.7 Å on the way, or 0.3 Å more in the larger cell). It leaves out the energy to form the defect, and any trapping at others.", "method": "Plane-wave PAW DFT in our DFT code, on the host's r²SCAN lattice, with the supercell fixed and all atoms free. Forms were relaxed from many starts and joined by climbing-image elastic bands, in r²SCAN at 420 eV, in 80 sites with one mean-value k-point. The search then went on from its low forms and hops in 320 sites with one mean-value k-point. In all it took 138 relaxations and 93 bands in r²SCAN. r²SCAN's barrier is from single points on the deciding structures, at 520 eV with 2×2×2 k-points. HSE06's adds to each of those the change from r²SCAN to HSE06 in the 80-site cell, where both relaxed the forms and the bands. HSE06 had no search of its own. The barrier has no spin polarisation. Single points at 420 eV, with the searches' k-points, then tested the lowest form and the highest saddle against r²SCAN's triplet and, if that lay under 2.5 eV above, against a start with opposite spins. Warnings about magnetism can come from those. A charged cell has a uniform background, and no correction, which would nearly cancel in a barrier. There is no zero-point, thermal, spin–orbit or added dispersion term.", "known_errors": "Against measured barriers of interstitials, r²SCAN missed 13 in covalent semiconductors, mostly silicon, by 0.11 eV on average (at worst 0.75 too low); 5 of H, Li and He in TiO₂, SnO₂ and In₂O₃ by 0.42 eV on average (at worst 1.15 too low); and 10 loosely measured ones, most in nitrides, by 0.43 eV on average (at worst 1.15 too low). HSE06 did about as well. None was of a halogen or in HfO₂, ZrO₂ or Al₂O₃, and a measured barrier can include trapping or be along a harder direction. The search can miss a lower form or path. A second one, with other random starts and twice the effort, moved 3 of 97 barriers by over 0.1 eV. VASP, on the same structures, came within 0.02 eV of 18 r²SCAN barriers of closed-shell defects in hosts with a gap, on average, and 0.11 at worst.", "migration_barrier_eV": {"r2SCAN": 0.92, "HSE06": 1.04}, "r2SCAN_barrier_is_for_travel": "in all three dimensions", "directions": {"about": "These are r²SCAN's as relaxed, and those by extent count from form A. Directions and planes are in the conventional cell, and stand for their equivalents, which together may span more dimensions than one path does. All but the lowest had a lighter search, and so are upper bounds.", "r2SCAN_barriers_by_extent_of_travel_eV": {"in all three dimensions": 0.92}}, "path": {"about": "Structures and energies here are r²SCAN's as relaxed, before the final single points, and energies count from form A. A letter stands for all of a form's copies by symmetry, and a hop may be taken either way. Up to five of the lowest forms are listed, with those on the path. Other atoms than those named may lie well off their sites.", "forms": {"A": {"r2SCAN_energy_eV": 0.0, "is": "N between the sites. Nearest to the guest are 2 O at 1.27 Å."}, "B": {"r2SCAN_energy_eV": 0.01, "is": "N between the sites. Nearest to the guest are 2 O at 1.26 to 1.27 Å."}, "C": {"r2SCAN_energy_eV": 0.35, "is": "N between the sites, with a displaced In atom 2.2 Å from it. Nearest to the guest are 2 O at 1.25 Å."}, "D": {"r2SCAN_energy_eV": 0.37, "is": "N between the sites. Nearest to the guest are 3 O at 1.41 Å."}, "E": {"r2SCAN_energy_eV": 0.58, "is": "N between the sites. Nearest to the guest are 2 O at 1.28 Å."}, "F": {"r2SCAN_energy_eV": 0.61, "is": "N between the sites. Nearest to the guest are 3 O at 1.41 to 1.43 Å."}, "G": {"r2SCAN_energy_eV": 0.83, "is": "N between the sites. Nearest to the guest are 3 O at 1.43 Å."}}, "hops": [{"hop": 1, "between": ["A", "F"], "largest_moves": "N by 0.9 Å and O by 0.9 Å", "r2SCAN_energies_along_it_eV": [0.0, 0.08, 0.2, 0.38, 0.53, 0.83, 0.61]}, {"hop": 2, "between": ["E", "F"], "largest_moves": "N by 0.5 Å and O by 0.5 Å", "r2SCAN_energies_along_it_eV": [0.58, 0.62, 0.74, 0.65, 0.61]}, {"hop": 3, "between": ["E", "G"], "largest_moves": "O by 0.6 Å and N by 0.6 Å", "r2SCAN_energies_along_it_eV": [0.58, 0.67, 0.92, 0.85, 0.83], "is_the_highest": true}], "a_sequence_of_hops_that_repeats": [1, 2, 3, 3, 2, 1], "at_the_highest_saddle": "Nearest to the guest are 2 O at 1.36 Å and 1 O at 1.72 Å."}, "r2SCAN_as_relaxed_by_sites_in_the_supercell_eV": {"80": 0.95, "320": 0.92, "80, for the larger cell's form and saddle": 0.95}, "structures": {"about": "The cells are the host's r²SCAN ones. The atoms are those within 4.5 Å of the guest, in Å from it, as r²SCAN relaxed them. The saddle needn't lie beside the lowest form.", "space_group": "Ia-3 (206)", "conventional_cell_ang": [[10.157, 0.0, 0.0], [0.0, 10.157, 0.0], [0.0, 0.0, 10.157]], "supercell_ang": [[-10.157, 10.157, 10.157], [10.157, -10.157, 10.157], [10.157, 10.157, -10.157]], "lowest_form": ["N 0.00 0.00 0.00", "O -0.90 -0.53 0.71", "O 0.90 0.53 0.71", "O -1.27 1.45 -1.66", "O 1.27 -1.45 -1.66", "In 0.00 0.00 2.75", "O -1.53 -1.37 -1.98", "In -2.73 0.01 -0.83", "O 1.53 1.37 -1.98", "In 2.73 -0.01 -0.83", "In 0.00 0.00 -2.86", "In 0.23 2.74 -0.86", "In -0.23 -2.74 -0.86", "O -1.60 1.34 3.06", "O 1.61 -1.34 3.06", "O -3.48 1.32 0.73", "O 3.48 -1.32 0.73", "O -1.23 3.67 0.30", "O 1.23 -3.67 0.30", "O -1.50 -3.55 0.72", "O 1.51 3.55 0.72", "O 1.26 1.52 3.43", "O -1.26 -1.52 3.44", "In -2.66 -2.30 1.95", "In 2.66 2.30 1.95", "O -3.79 -1.43 0.33", "O 3.79 1.43 0.33", "In -2.56 2.88 1.88", "In 2.56 -2.88 1.88"], "highest_saddle": ["N 0.00 0.00 0.00", "O 0.24 0.14 -1.33", "O -1.33 0.16 0.21", "O 0.23 -1.68 0.25", "In -1.47 -1.49 -1.43", "In 1.55 -0.92 1.94", "In 2.00 1.61 -0.89", "O 0.39 2.70 -0.03", "In -0.92 1.98 1.63", "O 2.72 -0.03 0.40", "O -0.06 0.40 2.73", "O -2.48 0.01 -2.42", "O 0.00 -2.41 -2.51", "O -2.49 -2.48 0.04", "In -1.04 -3.16 1.60", "In 1.59 -1.06 -3.20", "In -3.23 1.59 -1.06", "O -2.39 2.95 0.38", "O 2.97 0.37 -2.38", "O 0.34 -2.37 3.06", "In 1.23 -3.60 -1.06", "In -1.18 1.29 -3.69", "In -3.73 -1.17 1.32", "O 2.73 -2.41 -1.95", "O -1.97 2.74 -2.41", "O -2.44 -1.94 2.76", "O 2.73 0.46 3.15", "O 3.16 2.78 0.49", "O 0.46 3.17 2.78", "In 4.09 -0.99 -0.97", "In -0.99 4.09 -0.98", "In -1.00 -0.97 4.13"]}, "warnings_in_any_run_including_those_set_aside": {"cutoff_below_recommended": "The cutoff of 420 eV is below the recommended 500 eV.", "changed_spin": "The magnetic moment of an atom or the cell changed by 0.1 Bohr magnetons between two SCF runs.", "barrier_in_doubt": "The path is highest at an end point, so it has no barrier, to the accuracy of force_tolerance.", "neb_end_point": "The first end point is at least 0.025 eV higher than another geometry on the same side of the energy maximum, so the barrier from this end point is underestimated.", "lost_moment": "An atom or the cell lost its initial magnetic moment."}, "run_times": ["a first look at one charge, with several r²SCAN relaxations side by side, in our DFT code (81 atoms): 519 s on 16 vCPUs (AMD EPYC).", "a stretch of the search, which is many r²SCAN relaxations and elastic bands, in our DFT code, 2 runs (81 atoms): 1,813 to 6,464 s each on 16 vCPUs (AMD EPYC).", "r²SCAN single point, in our DFT code, 2 runs (81 atoms): 20 to 24 s each on 16 vCPUs (AMD EPYC).", "a stretch of the search, which is many r²SCAN relaxations and elastic bands, in our DFT code, 4 runs (321 atoms): 2,565 to 6,667 s each on 32 vCPUs (AMD EPYC).", "r²SCAN single point, at the higher cutoff and on the finer mesh, in our DFT code, 4 runs (321 atoms): 488 to 669 s each on 16 vCPUs (AMD EPYC).", "relaxations in r²SCAN and then in HSE06, in our DFT code (81 atoms): 68 s on 16 vCPUs (AMD EPYC).", "elastic bands in r²SCAN and then in HSE06, with their ends' relaxations, in our DFT code, 3 runs (81 atoms): 286 to 360 s each on 16 vCPUs (AMD EPYC).", "HSE06 single point, in our DFT code (81 atoms): 46 s on 16 vCPUs (AMD EPYC).", "r²SCAN single points that test a closed shell against spin-polarised states, in our DFT code (321 atoms): 790 s on 32 vCPUs (AMD EPYC).", "r²SCAN and HSE06 single points that test a closed shell against spin-polarised states, in our DFT code, 2 runs (81 atoms): 178 to 183 s each on 16 vCPUs (AMD EPYC)."]}